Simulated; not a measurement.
{"formula": "La2Pd3Al5", "space_group": "Ibam", "property": "plasma frequency and Fermi velocity", "method": {"name": "r²SCAN", "program": "The DFT code and BoltzTraP2 26.3.1", "known_error": "In our tests on 28 metals, its plasma frequencies missed the measured ones by 13% in the median and were mostly too high, most of all in the magnets Fe and FeSn, at 1.7 and 2.6 times the measured."}, "notes": ["BoltzTraP2 interpolated the bands from 1976 irreducible k-points. The sums over the Fermi surface are at 300 K, without spin–orbit coupling. The plasma frequency is Drude's, unscreened. All electrons are taken to have one mean free path λ, which isn't calculated. Correlations that make electrons heavier are left out."], "structure": {"cell": {"a": 10.611, "b": 12.785, "c": 5.853}, "sites": [["La", "8j", 0.224, 0.3617, 0], ["Pd", "4a", 0, 0, 0.25], ["Pd", "8j", 0.1038, 0.6385, 0], ["Al", "4b", 0.5, 0, 0.25], ["Al", "8g", 0, 0.2168, 0.25], ["Al", "8j", 0.1571, 0.0965, 0]], "relaxed_in": "r²SCAN", "starting_structure": "a calculated one from the Alexandria database"}, "values": {"plasma_frequency_eV": 2.52, "rms_fermi_velocity_1e5_m_per_s": 3.07, "resistivity_times_mean_free_path_1e-16_ohm_m2": 26.2, "lowest_plasma_frequency_eV": 2.01, "highest_plasma_frequency_eV": 3.18, "resistivity_times_mean_free_path_along_best_axis_1e-16_ohm_m2": 17.3, "resistivity_times_mean_free_path_along_worst_axis_1e-16_ohm_m2": 39.3}, "ground_state": {"method": "r²SCAN", "program": "dft", "energy_above_hull_meV_per_atom": 21, "magnetic_order": "none"}, "notes_on_the_results": {"notes": ["The plasma frequency is 3.18 eV along c, 2.21 along b and 2.01 along a, with a root mean square of 2.52. On their own k-mesh, these sums have 0.51 states per eV and atom at the Fermi level.", "The resistivity times λ is 17.3 × 10⁻¹⁶ Ω m² along c, 32.3 along b and 39.3 along a, with a harmonic mean of 26.2."]}, "run_times": {"this_property": ["r²SCAN single point with band energies, 11 runs (20 atoms, 135 k-points): from 17 s (bands at 51 k-points) to 63 s (bands at 645 k-points) on 16 vCPUs (AMD EPYC), summing to 8.7 min.", "BoltzTraP2, band interpolation and Boltzmann transport, 5 runs (20 atoms, 10 bands): from 3 s (51 irreducible k-points) to 25 s (1,976 irreducible k-points) on 4 vCPUs (AMD EPYC), summing to 41 s.", "Together these used 2.4 vCPU-hours."]}}